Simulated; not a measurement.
{"formula": "Y3TiGa12", "space_group": "P4/mmm", "property": "Bader charges", "method": {"name": "r²SCAN, with Bader's analysis of the density", "program": "our DFT code", "known_error": "In our tests on over 100 crystals, our DFT code's and VASP's mean charges of an element differed by 0.01 e in the median, and by about 0.3 e at most, in perchlorates, where our DFT code's match a calculation with all the electrons."}, "notes": ["Sites are numbered by element in the order of the structure's list, and are given only where an element's atoms differ by 0.05 e or more.", "A Bader charge is not an oxidation state: in a salt it's usually smaller, and in an alloy it also counts how the atoms share the space.", "Our own script averages the atoms' charges, and gives any maximum of the density on a bond between two like atoms of a non-metal or metalloid to those atoms.", "Electrons between the atoms, as in an electride, count as an atom's unless the density has a maximum there."], "values": {"mean_charges_e": {"Y": 1.47, "Ti": 1.18, "Ga": -0.47}, "charges_of_unlike_sites_e": {"Ga1": -0.5, "Ga2": -0.34, "Ga3": -0.51, "Ga4": -0.47, "Ga5": -0.47}, "mean_basin_volumes_Å3": {"Y": 15.0, "Ti": 11.8, "Ga": 19.5}}, "structure": {"cell": {"a": 4.177, "c": 16.687}, "sites": [["Y", "1a", 0, 0, 0], ["Y", "2g", 0, 0, 0.2598], ["Ti", "1b", 0, 0, 0.5], ["Ga", "1c", 0.5, 0.5, 0], ["Ga", "1d", 0.5, 0.5, 0.5], ["Ga", "2h", 0.5, 0.5, 0.253], ["Ga", "4i", 0, 0.5, 0.1293], ["Ga", "4i", 0, 0.5, 0.3877]], "relaxed_in": "r²SCAN", "starting_structure": "a calculated one from the Alexandria database"}, "ground_state": {"method": "r²SCAN", "program": "our DFT code", "energy_above_hull_meV_per_atom": 62, "magnetic_order": "none"}, "run_times": {"this_property": ["Our DFT code, r²SCAN single point with Bader charges (16 atoms, 726 k-points): 15 s on 16 vCPUs (AMD EPYC)."]}}